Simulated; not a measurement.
{"formula": "C4H4CaO6", "space_group": "C2/c", "property": "doping limits", "method": {"name": "r²SCAN+rVV10 supercells of the charged native defects, at one k-point, corrected for their size, and set against HSE06's band edges", "program": "VASP 6.6.1, with our DFT code for the band edges and the permittivity, and pydefect 0.10.1 for the correction", "known_error": "Where two crystals' limits differed by 0.75 eV or more, the one with the lower value had reached the higher measured carrier density in 26 of 26 p-type pairs, mostly against three oxides, and 36 of 47 n-type ones, and in wide gaps the limits can be too hopeful by 0.7 eV or more."}, "notes": ["A limit is the Fermi level at which the first of these native defects costs nothing, and says nothing of whether a dopant dissolves or is shallow.", "The remaining notes are on the crystal's structure and ground state.", "The gap in r²SCAN+rVV10 is typically 20 to 30% too narrow, by our tests."], "caution": "Some of these results are doubtful; see the notes after them.", "structure": {"cell": {"a": 17.462, "b": 7.839, "c": 9.404, "beta": 121.6}, "sites": [["Ca", "8f", 0.1249, 0.2308, 0.2989], ["H", "8f", 0.0745, 0.4044, 0.8511], ["H", "8f", 0.1313, 0.1044, 0.9347], ["H", "8f", 0.1549, 0.4186, 0.6509], ["H", "8f", 0.2298, 0.2237, 0.8866], ["C", "8f", 0.0262, 0.305, 0.5317], ["C", "8f", 0.1146, 0.351, 0.6906], ["C", "8f", 0.1656, 0.1863, 0.7763], ["C", "8f", 0.1886, 0.088, 0.6638], ["O", "8f", 0.0329, 0.2305, 0.419], ["O", "8f", 0.0482, 0.3393, 0.9859], ["O", "8f", 0.1048, 0.4605, 0.7988], ["O", "8f", 0.1152, 0.0805, 0.8193], ["O", "8f", 0.1695, 0.0676, 0.1419], ["O", "8f", 0.2261, 0.1683, 0.5999]], "relaxed_in": "r²SCAN+rVV10", "starting_structure": "a measured one from the Crystallography Open Database"}, "values": {"host_band_gap_eV": 6.31, "p_type_limit_above_valence_band_eV": null, "n_type_limit_below_conduction_band_eV": null, "growth_for_these_limits": "the only one that competing phases leave"}, "ground_state": {"method": "r²SCAN+rVV10", "program": "our DFT code", "energy_above_hull_meV_per_atom": 133, "magnetic_order": "none"}, "notes_on_the_results": {"notes": ["The limits are from vacancies of Ca, H, C and O; the vacancy of a whole C₄H₄O₆ group; interstitial Ca, H, C and O; the antisites Ca on H, Ca on C, Ca on O, H on Ca, H on C, H on O, C on Ca, C on H, C on O, O on Ca, O on H and O on C. Of the sites of H, C and O, only three each were calculated. Net charges are in brackets, with any spin. The elements' usual charges are no guide here, so each is taken with its electrons paired at growing charges of both signs, up to one that is too great for it, and beyond 4 only as far as its ions' full charges lead. One that involves only Ca keeps its usual charge, though. Unpaired electrons are tried where one of those states has a level for them. A listed state needn't be the defect's stable one anywhere in the gap, and at a high charge may include carriers that the host traps beside it. A defect that rebuilds its bonds in a way that wasn't calculated may cost less, which would make a limit too hopeful. No group was calculated as an interstitial. The supercell has 120 atoms, and its images lie 9.6 Å apart. There, at one mean-value k-point, away from Γ, VASP relaxed 375 defect structures with PBEsol, and then, with r²SCAN+rVV10, each defect's best at each charge that it held. A relaxation stops, often at its first step in the second functional, once it is predicted to gain under 4 meV more in the first or 8 meV in the second, and that gain is counted. One that runs out of steps may have up to 50 meV left. The size correction (after Kumagai and Oba) uses a static permittivity of 4.7 to 5.5 by axis.", "Aligned by the mean electrostatic potential, HSE06's valence-band top lies 0.79 eV below r²SCAN+rVV10's, and its conduction-band bottom 0.56 eV above r²SCAN+rVV10's, whose gap is 4.96 eV with the supercell's settings. HSE06 can make a gap this wide too narrow, and both limits too hopeful. In our tests the limits were up to 0.7 eV too hopeful in main-group oxides and nitrides, and the gaps fell shortest in salts, while those of titanates and a tantalate were about right. The chemical potentials are bounded by the crystal's competing phases, calculated in our DFT code with r²SCAN+rVV10 at 0 K, and by H₂ and O₂ at 1000 K and 1 bar, with free energies from CODATA and the NIST-JANAF tables. Any lower form of its own formula is ignored. These energies put the crystal 133 meV per atom above its competing phases of other formulas, so it is taken as level with them, which narrows the chemical potentials' range or fixes them. No growth is in equilibrium with so unstable a crystal. Its own atoms' chemical potentials are on average 0.13 eV higher than those that are used, and one element's may be many times that, which could shift a limit either way.", "p-type limit: not settled, since the atoms didn't settle around one form of H on C (+), which might pin first. The structures that did settle put it at 1.56 eV or more, counted from the valence-band top into the gap. With the Fermi level at that value, interstitial H (+) costs nothing. This is with chemical potentials, counted from the elements at 0 K, of −6.19 eV for Ca, −0.57 eV for H, 0.00 eV for C and −2.08 eV for O, in equilibrium with elemental C, solid CO₂ from the Materials Project, solid CaCO₃ from the Materials Project and solid CaCO₃·6H₂O from the Materials Project. By these energies the crystal can't form from H₂ and O₂ at 1000 K and 1 bar (−0.71 eV for H and −1.10 eV for O).", "In that growth, with the Fermi level at the valence-band top, the formation energies, in the order in which the donors would pin it, are −1.56 eV for interstitial H (+), −1.40 eV for H on O (+), −1.33 eV for the H vacancy (+), −2.51 eV for the C₄H₄O₆ vacancy (2+), −2.45 eV for the C vacancy (2+), −0.96 eV for O on H (+), −1.63 eV for interstitial Ca (2+), −0.77 eV for H on C (+), −1.16 eV for the O vacancy (2+), −0.37 eV for the C vacancy (+, spin 1/2), −1.10 eV for Ca on H (3+), −0.54 eV for C on H (3+), −0.23 eV for O on H (2+, spin 1/2), 0.02 eV for Ca on H (2+, spin 1/2), 0.16 eV for Ca on O (2+), 0.19 eV for Ca on C (2+), 0.32 eV for C on H (2+, spin 1/2), 0.58 eV for O on C (2+), 0.64 eV for interstitial C (2+), 1.74 eV for C on Ca (4+), 0.66 eV for the O vacancy (+, spin 1/2), 0.84 eV for Ca on H (+), 1.07 eV for C on H (+), 3.24 eV for C on Ca (3+, spin 1/2), 1.89 eV for interstitial C (+, spin 1/2), 2.25 eV for interstitial Ca (+, spin 1/2), 2.41 eV for O on C (+, spin 1/2), 2.62 eV for interstitial O (+, spin 1/2), 5.36 eV for O on Ca (2+), 3.28 eV for H on Ca (+, spin 1), 3.67 eV for Ca on O (+, spin 1/2), 4.31 eV for Ca on C (+, spin 1/2) and 5.29 eV for O on Ca (+, spin 1/2). Where a defect costs more at a greater charge, by these energies it never takes that charge with the Fermi level in the gap. For a lower form of the O vacancy (2+), a lower form of interstitial C (2+), Ca on O (4+), H on Ca (3+), C on Ca (2+), C on O (2+), C on O (4+), O on Ca (4+) and a lower form of O on C (2+) there is only a rough estimate from PBEsol, by which each would pin the Fermi level later. Interstitial H (+) has 1 O at 0.98 Å.", "n-type limit: not settled, since the atoms didn't settle around O on C (2−), which might pin first. The structures that did settle put it at 1.85 eV or more, counted from the conduction-band bottom into the gap. With the Fermi level at that value, the Ca vacancy (2−) costs nothing. This is in the same growth.", "In that growth, with the Fermi level at the conduction-band bottom, the formation energies, in the order in which the acceptors would pin it, are −3.71 eV for the Ca vacancy (2−), −1.80 eV for O on H (−), −1.79 eV for the H vacancy (−), −1.75 eV for H on Ca (−), −2.87 eV for interstitial O (2−), −1.41 eV for H on C (−), −2.72 eV for the C vacancy (2−), −1.27 eV for interstitial H (−), −1.72 eV for H on Ca (2−, spin 1/2), −1.39 eV for the O vacancy (2−), −2.03 eV for O on Ca (4−), −1.52 eV for O on Ca (3−, spin 1/2), −0.86 eV for interstitial C (2−), −0.42 eV for interstitial O (−, spin 1/2), −0.30 eV for H on C (3−), −0.25 eV for C on H (3−), 0.14 eV for H on Ca (3−), 0.25 eV for the Ca vacancy (−, spin 1/2), 0.50 eV for C on O (2−), 0.69 eV for O on Ca (2−), 0.41 eV for the O vacancy (−, spin 1/2), 0.52 eV for H on O (−), 1.10 eV for C on Ca (2−), 0.58 eV for the C vacancy (−, spin 1/2), 0.85 eV for interstitial C (−, spin 1/2), 2.10 eV for Ca on C (2−), 3.77 eV for Ca on H (3−), 3.14 eV for Ca on H (2−, spin 1/2), 1.89 eV for C on H (−), 8.43 eV for Ca on O (4−), 7.30 eV for Ca on O (3−, spin 1/2), 2.48 eV for C on O (−, spin 1/2), 3.15 eV for C on Ca (−, spin 1/2), 3.56 eV for Ca on C (−, spin 1/2), 3.59 eV for O on Ca (−, spin 1/2), 7.47 eV for Ca on O (2−, spin 1), 5.00 eV for Ca on H (−) and 7.99 eV for Ca on O (−, spin 1/2). Where a defect costs more at a greater charge, by these energies it never takes that charge with the Fermi level in the gap. For a lower form of Ca on O (2−, spin 1), a lower form of H on Ca (3−), a lower form of H on C (3−), C on Ca (4−), a lower form of C on H (−), C on H (2−), O on H (3−), O on C (4−) and O on C (6−) there is only a rough estimate from PBEsol, by which each would pin the Fermi level later. Around the Ca vacancy (2−), its 8 nearest O (at first 2.37 to 2.65 Å away) move by 0.1 to 0.3 Å outwards, and its nearest C (at first 2.89 Å away) moves about 0.05 Å outwards.", "The H vacancy (3+), the H vacancy (2+), the C vacancy (4+), the C vacancy (3+), the O vacancy (4+), the O vacancy (3+), the C₄H₄O₆ vacancy (4+), the C₄H₄O₆ vacancy (3+), interstitial H (3+), interstitial H (2+), interstitial C (4+), interstitial C (3+), interstitial O (2+), Ca on C (4+), Ca on C (3+), H on Ca (2+), H on C (3+), H on C (2+), H on O (3+), H on O (2+), C on Ca (5+), C on O (6+), C on O (5+), O on Ca (3+), O on H (3+), O on C (4+) and O on C (3+) are left out, since each doesn't hold that charge here, and takes electrons from the valence band or from distant atoms. The H vacancy (3−), the H vacancy (2−), the C vacancy (4−), the C vacancy (3−), the O vacancy (4−), the O vacancy (3−), the C₄H₄O₆ vacancy (2−), the C₄H₄O₆ vacancy (−), interstitial H (3−), interstitial H (2−), interstitial C (4−), interstitial C (3−), interstitial O (4−), interstitial O (3−), Ca on C (4−), Ca on C (3−), H on C (2−), H on O (3−), H on O (2−), C on O (4−) and C on O (3−) are left out, since each doesn't hold that charge here, and gives electrons to the conduction band or to distant atoms. Whether a defect holds a charge was tested only in PBEsol or r²SCAN, so a state that is left out might be held with the Fermi level between r²SCAN's band edge and HSE06's. One of the runs for each of the H vacancy (3+), the C vacancy (4+), interstitial C (4+), Ca on C (4+), H on C (3+), C on H (3+), O on C (2+), Ca on C (4−), Ca on O (3−, spin 1/2), O on Ca (4−) and O on C (4−) gave no usable energy, so a cheaper form may have been missed. A hole or an electron in a wide orbital that is made of a band's own states is taken to move with that band's edge from r²SCAN to HSE06. The formation energies above include that change, which is 0.79 eV for H on Ca (+, spin 1), 0.79 eV for O on H (2+, spin 1/2) and 1.13 eV for H on Ca (3−)."]}, "run_times": {"this_property": ["Our DFT code, r²SCAN single point, 2 runs (60 atoms): 9 s (24 k-points) and 16 s (72 k-points) on 16 vCPUs (AMD EPYC).", "Our DFT code, r²SCAN single point with band energies, 4 runs (60 atoms): from 12 s (24 k-points, bands at 15 k-points) to 33 s (24 k-points, bands at 64 k-points) on 16 vCPUs, summing to 75 s.", "Our DFT code, HSE06 single point (60 atoms, 16 k-points): 1.9 min on 16 vCPUs (AMD EPYC).", "Our DFT code, r²SCAN DFPT Γ-point phonons, permittivity and Born charges with their ground state (60 atoms, 24 k-points, further k-points of its own for the field's response): 5.1 min on 16 vCPUs (Intel Xeon).", "pydefect, finite-size charge corrections, 441 runs: 2 to 4 s each on 4 vCPUs, summing to 20 min.", "Our DFT code, r²SCAN DFPT permittivity and Born charges with their ground state (60 atoms, 24 k-points, further k-points of its own for the field's response): 34 s on 16 vCPUs (Intel Xeon).", "Our DFT code, RPA@r²SCAN dielectric matrix at one q-point with its ground state (60 atoms, 1 k-point, 2,287 empty bands, 100 eV screening cutoff): 2.2 min on 16 vCPUs (Intel Xeon).", "Our DFT code, DD-RSH-CAM single point (60 atoms, 16 k-points): 2.5 min on 16 vCPUs (AMD EPYC).", "Its runs, timed or not, include those on the perfect crystal, and any on an element, but not those behind its hull of competing phases."]}}